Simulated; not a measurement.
{"formula": "Cl", "space_group": "Cmce", "property": "effective masses", "method": {"name": "r²SCAN+rVV10 without spin–orbit coupling or phonons, as the bare bands' conductivity masses, averaged over each edge's carriers at 300 K", "program": "The DFT code and BoltzTraP2 26.3.1"}, "notes": ["A carrier's mass is the harmonic mean over directions.", "The distance to the next band is the least at one k-point, among the states within 0.1 eV of the edge.", "The remaining notes are on the crystal's structure and ground state.", "In a crystal of molecules, the gap in r²SCAN+rVV10 was typically 35 to 45% narrower than by G₀W₀ in our tests."], "caution": "Some of these results are doubtful; see the notes after them.", "structure": {"cell": {"a": 6.247, "b": 4.019, "c": 8.143}, "sites": [["Cl", "8f", 0, 0.1245, 0.1075]], "relaxed_in": "r²SCAN+rVV10", "starting_structure": "a measured one from the Crystallography Open Database"}, "values": {"electron_mass_mₑ": 2.5, "electron_masses_by_direction_mₑ": {"along c": 1.2, "along b": 3.7, "along a": 11}, "electron_density_of_states_mass_mₑ": 4.1, "effective_density_of_conduction_states_at_300_K_per_cm3": 2.1e+20, "conduction_bottom_at": "Γ", "distance_to_the_next_conduction_band_eV": 0.56, "hole_mass_mₑ": 3.4, "hole_masses_by_direction_mₑ": {"along b": 2.2, "along a": 4.6, "along c": 4.8}, "hole_density_of_states_mass_mₑ": 5.0, "effective_density_of_valence_states_at_300_K_per_cm3": 2.8e+20, "valence_top_at": "Γ", "distance_to_the_next_valence_band_eV": 0.0}, "ground_state": {"method": "r²SCAN+rVV10", "program": "dft", "energy_above_hull_meV_per_atom": 0, "magnetic_order": "none"}, "notes_on_the_results": {"notes": ["The remaining notes are on the crystal's structure and ground state.", "Its volume ends 10% smaller and its cell's b ends 10% shorter than in the measured structure from which it began. The calculation leaves out thermal and zero-point expansion.", "An estimate puts this formula's other structure higher. It rests on a stored DFT result in the DFT code's r²SCAN+rVV10."], "on_the_method": {"known_error": "We have no test on crystals of molecules or on bands as narrow as its holes', whose masses depend strongly on the functional, and whose real carriers often hop as small polarons."}}, "run_times": {"this_property": ["r²SCAN+rVV10 single point with band energies, 6 runs (4 atoms, 108 k-points): from 5 s (bands at 18 k-points) to 9 s (bands at 320 k-points) on 4 vCPUs (AMD EPYC), summing to 44 s.", "BoltzTraP2, band interpolation and Boltzmann transport (4 atoms, 6 bands, 623 irreducible k-points): 33 s on 4 vCPUs (AMD EPYC).", "Together these used 5.1 vCPU-minutes."]}}